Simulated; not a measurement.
{"formula": "MgPa2S5", "space_group": "Pbam", "property": "effective masses", "method": {"name": "r²SCAN without spin–orbit coupling or phonons, as the bare bands' conductivity masses, averaged over each edge's carriers at 300 K", "program": "The DFT code and BoltzTraP2 26.3.1", "known_error": "We have no test on magnets or on f bands, whose masses depend strongly on the functional."}, "notes": ["A carrier's mass is the harmonic mean over directions.", "The distance to the next band is the least at one k-point, among the states within 0.1 eV of the edge.", "The moments are held in their order, which a real crystal may have lost at 300 K. Another order, even of nearly the same energy, can halve or double a heavy mass.", "In reality an actinide's 5f bands are much changed by spin–orbit coupling and by correlation, which are left out, so the figures for any edge that is made of them are only a rough guide.", "Coordinates of k are in the reciprocal axes of the conventional cell.", "The remaining notes are on the crystal's structure and ground state.", "Few compounds of Pa have been made, so a missing competing phase is likelier than usual.", "A partly filled 5f shell has several states in r²SCAN, and a calculation can end in one that is up to 0.1 eV per atom above the lowest, with another gap and another ranking of the magnetic orders.", "r²SCAN puts the filled 5f levels of protactinium too high and the empty ones too low, so the real gap may be much wider than r²SCAN's.", "The ground state's two gaps alone don't show whether spin–orbit coupling has inverted the bands.", "r²SCAN can choose the wrong magnetic order, or give one to a crystal that really has none."], "caution": "Some of these results are doubtful; see the notes after them.", "values": {"electron_mass_mₑ": 1.4, "electron_masses_by_direction_mₑ": {"along c": 1.1, "along b": 1.4, "along a": 2.4}, "electron_density_of_states_mass_mₑ": 1.3, "effective_density_of_conduction_states_at_300_K_per_cm3": 3.7e+19, "conduction_bottom_at": "Γ", "distance_to_the_next_conduction_band_of_its_spin_eV": 0.1, "hole_mass_mₑ": 1.8, "hole_masses_by_direction_mₑ": {"along b": 0.95, "along c": 2.5, "along a": 3.9}, "hole_density_of_states_mass_mₑ": 2.5, "effective_density_of_valence_states_at_300_K_per_cm3": 9.8e+19, "valence_top_at": "near k = (0.28, 0, 0)", "distance_to_the_next_valence_band_of_its_spin_eV": 0.11}, "structure": {"cell": {"a": 7.549, "b": 11.49, "c": 3.777}, "sites": [["Mg", "2a", 0, 0, 0], ["Pa", "4h", 0.0119, 0.3199, 0.5], ["S", "2c", 0, 0.5, 0], ["S", "4g", 0.1882, 0.8092, 0], ["S", "4h", 0.1634, 0.1001, 0.5]], "relaxed_in": "r²SCAN", "starting_structure": "a calculated one from the Alexandria database"}, "ground_state": {"method": "r²SCAN", "program": "dft", "energy_above_hull_meV_per_atom": 52, "magnetic_order": "antiferromagnetic"}, "notes_on_the_results": {"notes": ["HSE06 puts the conduction bottom near k = (0.22, 0, 0), so the electrons' masses may differ from these.", "HSE06 puts the valence top near k = (0.22, 0, 0), so the holes' masses may differ from these.", "The gap of these bands, 0.25 eV, is well under HSE06's, 0.67, so their edges may be other states than the real ones, or have other shapes.", "The remaining notes are on the crystal's structure and ground state.", "The ground state's moments on protactinium are the spins alone, without the orbital moments that spin–orbit coupling brings. The real moments on protactinium, and their order, may be quite different, or they may vanish."]}, "run_times": {"this_property": ["r²SCAN single point with band energies, 7 runs (16 atoms, 120 k-points, spin-polarised): from 36 s (bands at 12 k-points) to 91 s (bands at 134 k-points) on 16 vCPUs (Intel Xeon), summing to 7.9 min.", "BoltzTraP2, band interpolation and Boltzmann transport (16 atoms, 16 bands, 410 irreducible k-points): 15 s on 4 vCPUs (Intel Xeon).", "Together these used 2.1 vCPU-hours."]}}